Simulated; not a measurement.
{"formula": "Cr2O3", "space_group": "R-3c", "property": "each d shell's own U and V, and the gap and moments with them", "method": {"name": "linear response for U and V in r²SCAN, starting from the crystal as relaxed in r²SCAN+U (U = 1 eV on Cr)", "program": "dft", "settings": {"element": "Cr"}, "run_in": "r²SCAN+U+V", "as_run": ["The DFT code calculated U and V by linear response in r²SCAN, from small finite shifts of the levels, in the ground state's magnetic order and with no atom moved, and repeated that until they were self-consistent."], "by_quantity": ["band gap, spin moment of Cr: r²SCAN with its own U and V"], "in_general": "U, the repulsion within a d shell, and V, that with the ligands' p shells, come from their occupations' response to shifted levels, self-consistently in r²SCAN, on the ground state's structure and magnetic order. A U belongs to its functional and orbitals, here the 2+ ions'. Gaps missed measured ones by 0.4 eV on average in chlorides, bromides and chalcogenides, and 1 in oxides. MnF₂'s is over 3 eV too narrow. The DFT code calculates the states, their responses and each U and V. Our own scripts take means, gaps and orbitals' shares from its outputs, and the middle of any V that it gives only as a range.", "caveats": ["U and V are calculated, but the orbitals on which they act were chosen here partly for giving gaps nearer to some measured ones, perhaps including this crystal's."]}, "notes": ["The DFT code calculated U and V by linear response in r²SCAN, from small finite shifts of the levels, in the ground state's magnetic order and with no atom moved, and repeated that until they were self-consistent."], "structure": {"cell": {"a": 4.966, "c": 13.635}, "sites": [["Cr", "12c", 0, 0, 0.1525], ["O", "18e", 0.3057, 0, 0.25]], "relaxed_in": "r²SCAN+U (U = 1 eV on Cr)", "starting_structure": "a measured one from the Crystallography Open Database"}, "values": {"mean_U_by_linear_response_in_r²SCAN_in_eV": 6.06, "mean_V_to_the_ligands_by_linear_response_in_r²SCAN_in_eV": 1.08, "band_gap_by_r²SCAN+U+V_in_eV": 5.0, "band_gap_by_r²SCAN+U_with_its_own_U_and_no_V_in_eV": 4.62, "largest_moment_of_an_atom_by_r²SCAN+U+V_in_μB": 2.48}, "notes_on_the_results": {"notes": ["U: Cr 6.06 eV. V: Cr–O 1.17 eV at 1.97 Å and 0.99 eV at 2.02 Å.", "Raising the d levels of one Cr atom drives electrons out of its shell at 0.169 per eV with the potential held, and at 0.0881 once the other electrons have responded. U is roughly the difference of those two rates' reciprocals.", "Occupations of the natural d orbitals, out of 1: Cr, 4.02 electrons, majority 0.99 × 3, 0.26 × 2 and minority 0.19 × 2, 0.05 × 3.", "Band gap: U and V give 5.00 eV, the same U alone gives 4.62 eV, and plain r²SCAN gives 2.58 eV.", "Moments within atomic spheres, with U and V, with the same U alone and with neither, in turn: Cr 2.48, 2.50 and 2.36 μB.", "Within 0.3 eV of the k-mesh's band edges, the valence band is 83% O p and 15% Cr d, and the conduction band 81% Cr d and 13% O p. Here d is counted on the 2+ ions' orbitals. So large a U sinks the filled d levels too far: the top came out mostly O p even in oxides whose real top is a 3d shell's, such as LiCoO₂, so this can't show whether the real top is d or p."]}, "run_times": {"this_calculation": ["r²SCAN+U+V self-consistent Hubbard parameters by finite-difference linear response in the cell and a supercell, with ground states and bands (80 atoms, 2×2×2 k-mesh, spin-polarised): 27 min on 32 vCPUs (Intel Xeon)."]}}